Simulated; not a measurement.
{"formula": "CuZr2Se4", "space_group": "Fd-3m", "property": "band gap", "method": {"name": "HSE06, without phonons or spin–orbit coupling", "program": "dft", "known_error": "In our tests HSE06 closed several narrow gaps, of up to 0.3 eV, and an optical one of 0.75 eV. A zero can also be false where the real crystal has a lower symmetry."}, "notes": ["The calculation keeps the crystal's symmetry, so it could miss a gap that needs orbitals or charges to order, or atoms to pair."], "values": {"band_gap_eV": 0.0}, "structure": {"origin_choice": 2, "cell": {"a": 10.904}, "sites": [["Cu", "8a", 0.125, 0.125, 0.125], ["Zr", "16d", 0.5, 0.5, 0.5], ["Se", "32e", 0.2513, 0.2513, 0.2513]], "relaxed_in": "r²SCAN", "starting_structure": "a guess, made by putting other elements into another crystal's structure, and relaxing or resizing it with learned potentials"}, "ground_state": {"method": "r²SCAN", "program": "dft", "energy_above_hull_meV_per_atom": 54, "band_gap_eV": 0.0, "magnetic_order": "none"}, "run_times": {"this_property": ["HSE06 single point, 2 runs (14 atoms, 4×4×4 k-mesh): 29 to 32 s each on 16 vCPUs (AMD EPYC)."]}}